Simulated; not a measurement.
{"formula": "LiHfSbS4", "space_group": "Imma", "property": "band gap", "method": {"name": "HSE06, without phonons or spin–orbit coupling, but for the values that name the coupling", "program": "dft", "known_error": "In our tests on 150 semiconductors to which it gave 1 to 4 eV, HSE06 missed the measured gap by 0.3 eV on average, and was up to about 1 eV too narrow in ionic ones."}, "notes": ["The change that spin–orbit coupling makes to the gap is from HSE06 made self-consistent with it.", "Coordinates of k are in the reciprocal axes of the conventional cell."], "structure": {"cell": {"a": 7.47, "b": 7.731, "c": 11.082}, "sites": [["Li", "4e", 0, 0.25, 0.6257], ["Hf", "4c", 0.25, 0.25, 0.25], ["Sb", "4a", 0, 0, 0], ["S", "8h", 0, 0.0215, 0.2447], ["S", "8i", 0.2468, 0.25, 0.4785]], "relaxed_in": "r²SCAN", "starting_structure": "a calculated one from the Alexandria database"}, "values": {"band_gap_eV": 1.25, "gap_type": "indirect", "valence_top_at": "zone-boundary point k = (0, 0, 1)", "conduction_bottom_at": "Γ", "least_direct_gap_eV": 1.3, "least_direct_gap_at": "zone-boundary point k = (0, 0, 1)", "band_gap_with_spin_orbit_eV": 1.25, "least_direct_gap_with_spin_orbit_eV": 1.29}, "ground_state": {"method": "r²SCAN", "program": "dft", "energy_above_hull_meV_per_atom": 13, "band_gap_eV": 0.84, "band_gap_with_spin_orbit_eV": 0.84, "magnetic_order": "none"}, "run_times": {"this_property": ["HSE06 single point with band energies (14 atoms, 48 k-points, bands at 3 k-points): 27 s on 16 vCPUs (Intel Xeon).", "HSE06 single point (14 atoms, 16 k-points): 17 s on 16 vCPUs (Intel Xeon).", "HSE06+SOC single point (14 atoms, 16 k-points): 42 s on 16 vCPUs (AMD EPYC).", "Together these used 23 vCPU-minutes."]}}